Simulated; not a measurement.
{"material": "amorphous SiO₂/largely crystalline HfO₂ with an oxide layer of 75% In and 25% Ca", "family": "dipole layers between amorphous silica and largely crystalline hafnia", "design": {"dopant": "Ca", "codopant": "In", "share": 75}, "added_cations_1e14_per_cm2": {"Ca": 1.81, "In": 5.44}, "method": "Learned potentials made this structure. NEP89 quenched the two films, and PET-MAD relaxed them, and then, with every mass set to 25 u, melted the middle of the stack at 5000 K, held it at 3200 K for 4.5 ps, cooled it to 1400 K in 9 ps and then to 100 K, and relaxed it. r²SCAN at 500 eV (PAW, Γ point, dipole correction) then relaxed it for up to 12 steps, towards 0.12 eV/Å. Atoms tagged 0 stayed where the potentials put them, and those tagged 2 moved as one body. The undoped stacks' and crystalline oxides' values were calculated beforehand in the DFT code, with the same PAW files. A threshold shift is the vacuum step of a blank, which is the same stack with a layer of HfO₂, less this stack's.", "check_against_measurements": "This method missed its check: for six elements, differences between mean shifts were 0.32 V off, where 0.25 was allowed and predicting no change gives 0.44. That supports a large change's direction, and not its size. The other quantities are unchecked. No measured shift was compared for Ca. No measured shift was compared for In.", "limits": "There is no silicon channel, gate metal or fixed charge, and the layer was put at the interface by hand. The potentials have no explicit long-range electrostatics. PET-MAD's energies favour large dipoles more than r²SCAN's do, so it probably exaggerates differences between layers. The slab's free faces can set its gap. The melt's height is fixed by an assumed volume for each oxide, which the added thickness mostly repeats.", "note": "This is one small glass. Its step scatters from glass to glass by 0.6 to 1.2 V, depending on the layer, so only the mean of many is a prediction. A state's shares are as the DFT code divides it among the atoms, and another division would give other shares.", "zero_of_the_shifts": "The blank only adds HfO₂ to HfO₂, which should shift nothing, yet its vacuum step lies 0.26 ± 0.05 V from that of the stack with no layer, for an unknown cause. So the zero of these shifts is unsure by about that much, and those from the blank were mostly more negative than the measured ones.", "threshold_shift_of_all_cells_V": {"mean": -0.485, "standard_error": 0.079, "cells": 127, "mean_from_the_stack_with_no_layer": -0.219}, "r2SCAN": {"vacuum_step_hafnia_less_silica_eV": -0.383, "slab_gap_eV": 3.235, "highest_filled_state_shares": {"O": 0.95, "Si": 0.0, "Hf": 0.04, "Ca": 0.0, "In": 0.01}, "lowest_empty_state_shares": {"O": 0.57, "Si": 0.03, "Hf": 0.05, "Ca": 0.01, "In": 0.34}, "threshold_shift_V": -1.21, "largest_force_left_eV_per_angstrom": 0.095, "dopants": {"Ca": {"effective_coordination_number": 4.59, "oxygen_bond_angstrom": 2.336, "share_of_its_oxygens_on_Si": 0.64, "share_of_its_oxygens_on_Hf": 0.36}, "In": {"effective_coordination_number": 5.11, "oxygen_bond_angstrom": 2.143, "share_of_its_oxygens_on_Si": 0.32, "share_of_its_oxygens_on_Hf": 0.72}}, "Si_O_Si_bridges": 42, "oxygens_on_one_Si": 11, "O_O_bonds": 0}, "structure_from_the_learned_potentials": {"cell_angstrom": [10.5, 10.5, 29.0], "elements": "O O O Si O O Si O O Si Si Si O O Si Si O Si O Si O Si Si Si O O Si O Si O O O Si Si O O Si O O Si O O Si O O O O O O O O O O Si O Si Si O O Si O O O O O O O O Si O O O O O O O Hf Hf Hf Hf Hf Hf O Hf O Hf O O O O Hf O Hf O O O Hf O O Hf O O O O O O Hf Hf O O O O Hf Hf O O O O O O O O O O Hf O O O O O Hf Hf Hf Hf O Hf O Hf O O O O O Hf O O O O Ca O O O In O O Ca In In In O In O In", "tags": "1001000010000011101111011111001000101000010000101111001100011000011101012112222121111112122211222211221111112121212121112122212122112222121212211111111111111111111", "positions_angstrom": [[7.366, 7.208, 16.408], [1.394, 6.51, 7.52], [8.62, 4.161, 5.262], [0.537, 6.444, 10.852], [8.257, 10.079, 8.802], [5.277, 7.773, 5.734], [3.845, 8.242, 6.302], [9.301, 0.424, 6.701], [5.128, 8.509, 10.166], [4.896, 7.31, 9.013], [1.675, 0.043, 8.888], [8.517, 4.153, 8.39], [9.757, 8.275, 7.434], [2.667, 0.768, 7.851], [7.689, 0.766, 9.78], [6.686, 4.004, 13.305], [3.908, 1.934, 13.046], [6.628, 7.547, 6.588], [4.504, 6.063, 9.98], [8.094, 0.535, 12.262], [4.324, 2.335, 10.227], [7.231, 6.824, 12.923], [4.367, 3.67, 6.305], [5.72, 9.169, 11.524], [6.93, 10.271, 11.086], [10.29, 5.138, 11.452], [8.686, 4.946, 11.391], [8.743, 1.242, 10.931], [2.022, 5.938, 6.137], [6.277, 7.185, 8.155], [4.58, 9.869, 12.38], [3.202, 4.806, 6.171], [3.911, 0.792, 6.84], [8.727, 9.536, 7.352], [6.683, 1.968, 9.41], [3.847, 7.892, 7.906], [8.81, 7.063, 15.684], [3.892, 2.138, 5.882], [4.679, 3.568, 7.894], [0.535, 7.675, 8.24], [0.061, 2.708, 6.431], [6.469, 3.433, 14.81], [7.195, 4.681, 5.933], [7.486, 8.92, 6.52], [1.434, 8.998, 8.484], [0.747, 5.16, 5.42], [8.012, 6.416, 11.577], [3.81, 9.864, 6.06], [10.331, 6.99, 9.52], [7.274, 1.359, 13.308], [6.292, 5.635, 13.462], [3.651, 5.456, 15.696], [7.202, 4.192, 7.471], [10.064, 4.243, 6.082], [8.213, 4.045, 12.66], [3.431, 5.753, 11.222], [5.148, 2.332, 8.823], [7.341, 6.294, 5.872], [0.371, 0.977, 8.687], [4.318, 2.861, 11.799], [2.132, 0.04, 10.392], [2.702, 7.331, 5.548], [9.688, 4.899, 7.533], [8.979, 2.593, 8.507], [5.714, 4.137, 5.455], [2.046, 6.081, 10.448], [3.408, 4.23, 11.724], [8.232, 4.571, 9.898], [9.943, 1.676, 7.555], [5.812, 3.446, 12.086], [5.21, 1.019, 7.836], [9.081, 10.04, 13.013], [10.016, 0.96, 23.738], [3.059, 9.749, 20.123], [3.162, 2.051, 19.567], [1.267, 3.353, 21.722], [3.019, 4.77, 22.203], [1.267, 2.107, 23.309], [8.272, 7.352, 23.313], [2.86, 6.131, 17.843], [6.519, 4.771, 22.202], [8.249, 3.121, 19.516], [0.592, 7.68, 11.867], [10.022, 5.566, 18.163], [6.44, 2.16, 19.6], [3.255, 7.131, 14.582], [8.642, 6.947, 18.789], [8.278, 8.601, 21.73], [10.047, 9.598, 19.942], [1.268, 5.88, 21.922], [10.02, 10.016, 22.216], [1.27, 8.602, 21.729], [1.367, 3.175, 19.521], [4.773, 2.272, 17.403], [10.023, 8.648, 23.692], [3.018, 8.65, 23.686], [8.268, 2.105, 23.308], [3.016, 3.403, 23.678], [3.013, 4.524, 20.067], [8.132, 8.679, 19.644], [10.017, 3.401, 23.683], [4.767, 0.632, 21.919], [8.117, 4.538, 18.078], [9.958, 1.988, 19.742], [6.478, 9.863, 20.098], [3.144, 7.303, 19.471], [6.67, 6.002, 18.537], [1.295, 9.458, 15.968], [4.77, 5.884, 21.914], [10.315, 0.331, 16.119], [6.516, 3.402, 23.673], [4.851, 4.842, 18.053], [3.016, 10.018, 22.212], [4.779, 8.591, 19.585], [3.023, 6.208, 23.731], [8.366, 1.85, 17.689], [8.27, 0.628, 21.923], [9.617, 5.786, 16.18], [1.442, 4.61, 17.947], [10.059, 4.517, 19.964], [3.018, 0.962, 23.734], [6.459, 7.38, 19.944], [1.266, 0.63, 21.924], [4.765, 3.358, 21.719], [6.518, 10.019, 22.211], [6.218, 0.14, 15.72], [6.52, 6.208, 23.73], [2.352, 7.554, 16.416], [8.274, 3.353, 21.721], [8.271, 5.881, 21.919], [10.021, 0.632, 18.174], [4.711, 3.345, 19.556], [4.766, 2.108, 23.303], [4.771, 7.354, 23.309], [10.019, 6.206, 23.735], [10.02, 4.768, 22.207], [2.927, 0.165, 15.713], [1.27, 7.353, 23.314], [4.653, 8.398, 14.773], [6.521, 8.65, 23.683], [4.781, 9.969, 18.012], [4.769, 8.606, 21.727], [6.516, 0.961, 23.732], [1.461, 8.571, 19.639], [1.367, 9.749, 17.986], [0.864, 7.017, 18.534], [3.49, 6.762, 12.509], [6.505, 4.643, 20.085], [2.541, 9.029, 11.769], [6.499, 8.189, 12.552], [9.91, 8.286, 15.564], [1.751, 8.63, 14.07], [10.153, 8.412, 13.466], [8.446, 7.077, 14.012], [8.136, 9.81, 17.997], [8.25, 1.211, 15.343], [3.106, 0.875, 17.784], [4.601, 0.362, 14.282], [4.954, 3.903, 16.125], [1.191, 1.847, 17.964], [5.836, 8.694, 16.424], [5.093, 7.336, 17.825], [6.474, 0.778, 18.046]]}, "structure_after_r2SCAN": {"cell_angstrom": [10.5, 10.5, 29.0], "elements": "O O O Si O O Si O O Si Si Si O O Si Si O Si O Si O Si Si Si O O Si O Si O O O Si Si O O Si O O Si O O Si O O O O O O O O O O Si O Si Si O O Si O O O O O O O O Si O O O O O O O Hf Hf Hf Hf Hf Hf O Hf O Hf O O O O Hf O Hf O O O Hf O O Hf O O O O O O Hf Hf O O O O Hf Hf O O O O O O O O O O Hf O O O O O Hf Hf Hf Hf O Hf O Hf O O O O O Hf O O O O Ca O O O In O O Ca In In In O In O In", "tags": "1001000010000011101111011111001000101000010000101111001100011000011101012112222121111112122211222211221111112121212121112122212122112222121212211111111111111111111", "positions_angstrom": [[7.516, 7.532, 16.23], [1.394, 6.51, 7.52], [8.62, 4.161, 5.262], [0.58, 6.527, 10.854], [8.257, 10.079, 8.802], [5.277, 7.773, 5.734], [3.845, 8.242, 6.302], [9.301, 0.424, 6.701], [5.117, 8.56, 10.111], [4.896, 7.31, 9.013], [1.675, 0.043, 8.888], [8.517, 4.153, 8.39], [9.757, 8.275, 7.434], [2.667, 0.768, 7.851], [7.716, 0.833, 9.713], [6.744, 4.179, 13.204], [3.99, 2.141, 13.015], [6.628, 7.547, 6.588], [4.549, 6.072, 9.977], [8.058, 0.707, 12.172], [4.347, 2.388, 10.225], [7.368, 6.999, 12.826], [4.367, 3.67, 6.305], [5.748, 9.277, 11.426], [6.961, 10.371, 10.993], [10.38, 5.178, 11.415], [8.775, 5.022, 11.349], [8.761, 1.354, 10.846], [2.022, 5.938, 6.137], [6.277, 7.185, 8.155], [4.634, 10.038, 12.247], [3.202, 4.806, 6.171], [3.911, 0.792, 6.84], [8.727, 9.536, 7.352], [6.694, 2.022, 9.353], [3.847, 7.892, 7.906], [8.973, 7.441, 15.514], [3.892, 2.138, 5.882], [4.679, 3.568, 7.894], [0.535, 7.675, 8.24], [0.061, 2.708, 6.431], [6.529, 3.596, 14.69], [7.195, 4.681, 5.933], [7.486, 8.92, 6.52], [1.434, 8.998, 8.484], [0.747, 5.16, 5.42], [8.134, 6.507, 11.5], [3.81, 9.864, 6.06], [10.331, 7.012, 9.519], [7.153, 1.535, 13.138], [6.452, 5.819, 13.416], [3.755, 5.803, 15.589], [7.202, 4.192, 7.471], [10.064, 4.243, 6.082], [8.279, 4.122, 12.601], [3.461, 5.854, 11.217], [5.148, 2.332, 8.823], [7.341, 6.294, 5.872], [0.371, 0.977, 8.687], [4.354, 3.028, 11.749], [2.127, 0.093, 10.384], [2.702, 7.331, 5.548], [9.688, 4.899, 7.533], [8.979, 2.593, 8.507], [5.714, 4.137, 5.455], [2.102, 6.255, 10.423], [3.355, 4.324, 11.661], [8.272, 4.603, 9.885], [9.943, 1.676, 7.555], [5.814, 3.729, 11.973], [5.21, 1.019, 7.836], [9.081, 10.339, 13.023], [10.245, 1.582, 23.466], [3.268, 10.353, 19.811], [3.369, 2.634, 19.412], [1.496, 3.976, 21.45], [3.248, 5.393, 21.931], [1.496, 2.73, 23.038], [8.502, 7.975, 23.041], [3.091, 6.536, 17.809], [6.748, 5.394, 21.931], [8.474, 3.652, 19.283], [0.624, 7.767, 11.851], [10.255, 6.058, 17.932], [6.67, 2.691, 19.373], [3.367, 7.468, 14.537], [8.897, 7.472, 18.513], [8.507, 9.224, 21.459], [10.255, 10.176, 19.68], [1.498, 6.503, 21.651], [10.249, 10.639, 21.944], [1.499, 9.225, 21.458], [1.576, 3.687, 19.273], [4.962, 2.664, 17.263], [10.252, 9.271, 23.42], [3.247, 9.273, 23.414], [8.497, 2.728, 23.036], [3.245, 4.026, 23.406], [3.242, 5.174, 19.718], [8.373, 9.203, 19.371], [10.246, 4.024, 23.411], [4.996, 1.255, 21.647], [8.356, 5.03, 17.835], [10.197, 2.543, 19.478], [6.722, 10.43, 19.824], [3.37, 7.869, 19.332], [6.909, 6.503, 18.272], [1.487, 9.9, 15.768], [4.999, 6.507, 21.643], [10.525, 0.787, 15.881], [6.745, 4.024, 23.402], [5.133, 5.264, 17.809], [3.245, 10.641, 21.94], [5.01, 9.091, 19.357], [3.252, 6.83, 23.459], [8.574, 2.315, 17.468], [8.499, 1.251, 21.652], [9.853, 6.194, 15.94], [1.618, 5.044, 17.69], [10.267, 5.061, 19.733], [3.247, 1.585, 23.462], [6.715, 7.93, 19.655], [1.495, 1.253, 21.653], [4.994, 3.981, 21.448], [6.747, 10.642, 21.94], [6.417, 0.482, 15.547], [6.749, 6.831, 23.458], [2.518, 7.978, 16.308], [8.503, 3.976, 21.45], [8.5, 6.504, 21.647], [10.254, 1.14, 17.935], [4.961, 3.845, 19.328], [4.996, 2.731, 23.032], [5.0, 7.977, 23.038], [10.248, 6.829, 23.464], [10.249, 5.391, 21.936], [3.133, 0.53, 15.578], [1.499, 7.976, 23.042], [4.808, 8.72, 14.632], [6.75, 9.273, 23.411], [5.01, 10.403, 17.787], [4.998, 9.229, 21.455], [6.745, 1.584, 23.46], [1.682, 9.082, 19.416], [1.504, 10.187, 17.755], [1.125, 7.431, 18.454], [3.578, 6.883, 12.47], [6.745, 5.194, 19.838], [2.666, 9.05, 11.664], [6.575, 8.312, 12.411], [9.996, 8.718, 15.425], [1.88, 8.953, 13.905], [10.284, 8.772, 13.346], [8.582, 7.388, 13.861], [8.327, 10.262, 17.689], [8.425, 1.5, 15.131], [3.328, 1.269, 17.691], [4.796, 0.61, 14.144], [5.047, 4.252, 15.945], [1.462, 2.279, 17.765], [6.034, 9.076, 16.247], [5.24, 7.747, 17.636], [6.689, 1.243, 17.842]]}, "run_times": ["melt and quench of 2 cells with the learned potential PET-MAD, 64 runs (163 atoms): 2,152 to 5,158 s each on 4 vCPUs (AMD EPYC, Intel Xeon).", "r²SCAN relaxation, 127 runs (163 atoms): 127 to 1,056 s each on 16 vCPUs (AMD EPYC, Intel Xeon).", "HSE06 single point, 4 runs (163 atoms): 449 to 488 s each on 16 vCPUs (AMD EPYC)."]}